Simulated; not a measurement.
{"material": "amorphous SiO₂/largely crystalline HfO₂ with an oxide layer of 75% Lu and 25% Sn", "family": "dipole layers between amorphous silica and largely crystalline hafnia", "design": {"dopant": "Sn", "codopant": "Lu", "share": 75}, "added_cations_1e14_per_cm2": {"Lu": 5.44, "Sn": 1.81}, "method": "Learned potentials made this structure. NEP89 quenched the two films, and PET-MAD relaxed them, and then, with every mass set to 25 u, melted the middle of the stack at 5000 K, held it at 3200 K for 4.5 ps, cooled it to 1400 K in 9 ps and then to 100 K, and relaxed it. r²SCAN at 500 eV (PAW, Γ point, dipole correction) then relaxed it for up to 12 steps, towards 0.12 eV/Å. Atoms tagged 0 stayed where the potentials put them, and those tagged 2 moved as one body. The undoped stacks' and crystalline oxides' values were calculated beforehand in the DFT code, with the same PAW files. A threshold shift is the vacuum step of a blank, which is the same stack with a layer of HfO₂, less this stack's.", "check_against_measurements": "This method missed its check: for six elements, differences between mean shifts were 0.32 V off, where 0.25 was allowed and predicting no change gives 0.44. That supports a large change's direction, and not its size. The other quantities are unchecked. No measured shift was compared for Lu. No measured shift was compared for Sn.", "limits": "There is no silicon channel, gate metal or fixed charge, and the layer was put at the interface by hand. The potentials have no explicit long-range electrostatics. PET-MAD's energies favour large dipoles more than r²SCAN's do, so it probably exaggerates differences between layers. The slab's free faces can set its gap. The melt's height is fixed by an assumed volume for each oxide, which the added thickness mostly repeats.", "note": "This is one small glass. Its step scatters from glass to glass by 0.6 to 1.2 V, depending on the layer, so only the mean of many is a prediction. A state's shares are as the DFT code divides it among the atoms, and another division would give other shares.", "zero_of_the_shifts": "The blank only adds HfO₂ to HfO₂, which should shift nothing, yet its vacuum step lies 0.26 ± 0.05 V from that of the stack with no layer, for an unknown cause. So the zero of these shifts is unsure by about that much, and those from the blank were mostly more negative than the measured ones.", "threshold_shift_of_all_cells_V": {"mean": -0.332, "standard_error": 0.072, "cells": 120, "mean_from_the_stack_with_no_layer": -0.061}, "r2SCAN": {"vacuum_step_hafnia_less_silica_eV": -1.323, "slab_gap_eV": 4.119, "highest_filled_state_shares": {"O": 0.9, "Si": 0.02, "Hf": 0.02, "Lu": 0.05, "Sn": 0.0}, "lowest_empty_state_shares": {"O": 0.4, "Si": 0.0, "Hf": 0.6, "Lu": 0.0, "Sn": 0.0}, "threshold_shift_V": 0.549, "largest_force_left_eV_per_angstrom": 0.105, "dopants": {"Lu": {"effective_coordination_number": 5.53, "oxygen_bond_angstrom": 2.219, "share_of_its_oxygens_on_Si": 0.21, "share_of_its_oxygens_on_Hf": 0.79}, "Sn": {"effective_coordination_number": 4.97, "oxygen_bond_angstrom": 2.015, "share_of_its_oxygens_on_Si": 0.2, "share_of_its_oxygens_on_Hf": 0.6}}, "Si_O_Si_bridges": 44, "oxygens_on_one_Si": 8, "O_O_bonds": 0}, "structure_from_the_learned_potentials": {"cell_angstrom": [10.5, 10.5, 29.0], "elements": "O O O O O O Si O O O O Si O Si O O O O O O Si Si O O O Si O O Si Si O O Si O O O Si Si O O O Si O Si O Si O O O O O Si Si Si O O Si Si O Si O Si O Si O O O Si O O O Si O O O Hf O O O Hf Hf Hf O O O Hf Hf O O O O O O O O O O O Hf O O Hf O Hf O Hf O O Hf Hf O O Hf O O Hf Hf Hf O O O O O Hf Hf Hf O O O O O O Hf O O O Hf Hf O O Hf Hf O O O O Lu Lu O O O O O O Lu Lu O O O Lu Sn Lu Sn O O", "tags": "100011010110110101000100011010111101001101001011100110001101101100100010121122221211212212122221111112212112212121122112222121111212211211122212111111111111111111111", "positions_angstrom": [[0.4, 4.512, 12.842], [0.661, 9.747, 8.144], [6.392, 0.08, 5.879], [7.056, 6.276, 7.768], [9.479, 1.327, 11.919], [6.593, 4.319, 9.559], [3.548, 4.322, 8.39], [1.254, 0.706, 13.321], [1.014, 5.761, 5.521], [1.887, 8.759, 10.288], [5.883, 9.724, 13.66], [2.032, 4.522, 5.82], [3.38, 9.495, 12.835], [6.625, 9.384, 9.984], [0.21, 8.219, 6.026], [8.764, 2.109, 9.432], [8.786, 9.761, 6.868], [3.651, 5.408, 9.56], [6.623, 9.384, 8.293], [3.448, 2.837, 9.038], [7.683, 5.137, 8.699], [4.828, 10.137, 12.502], [4.848, 4.446, 7.421], [6.923, 8.059, 5.943], [3.56, 4.6, 5.168], [10.221, 6.262, 9.489], [4.961, 6.605, 11.512], [0.083, 6.417, 7.932], [1.633, 10.108, 9.422], [8.781, 2.547, 7.893], [6.985, 7.833, 10.412], [2.839, 5.173, 12.076], [4.616, 2.255, 13.977], [4.543, 1.53, 15.486], [0.452, 0.403, 5.765], [5.69, 3.489, 14.228], [10.4, 6.648, 6.322], [6.131, 1.59, 6.446], [0.814, 5.362, 10.305], [10.077, 7.709, 10.179], [1.228, 3.154, 5.371], [1.229, 5.471, 11.885], [7.602, 1.926, 7.005], [0.953, 1.858, 6.332], [5.281, 6.489, 14.905], [5.069, 4.354, 5.814], [8.765, 5.648, 9.754], [5.332, 9.788, 10.941], [7.242, 2.544, 11.471], [2.431, 1.623, 6.941], [10.278, 2.245, 7.386], [0.368, 0.488, 12.013], [8.296, 1.458, 10.831], [3.51, 1.493, 8.133], [5.62, 2.829, 5.494], [5.017, 1.381, 7.599], [6.572, 6.903, 11.688], [6.556, 3.952, 11.14], [8.871, 6.285, 5.836], [4.11, 5.305, 11.09], [0.992, 0.665, 10.488], [7.275, 6.494, 6.177], [7.156, 5.285, 11.92], [0.669, 8.236, 11.236], [2.263, 4.556, 7.432], [8.531, 4.134, 7.761], [7.724, 10.492, 10.455], [10.399, 9.663, 6.698], [6.222, 5.468, 5.422], [3.064, 0.186, 8.943], [4.964, 3.97, 11.466], [7.186, 9.444, 6.758], [2.536, 1.634, 17.891], [3.997, 10.33, 23.82], [3.818, 3.794, 19.633], [9.419, 2.559, 19.631], [9.233, 2.683, 21.818], [7.493, 7.889, 23.774], [7.499, 10.332, 23.823], [5.744, 3.93, 23.402], [5.68, 8.073, 19.632], [7.496, 1.272, 22.297], [6.086, 4.069, 18.464], [9.385, 1.294, 18.128], [3.994, 2.637, 23.77], [0.253, 5.535, 18.565], [3.999, 6.517, 22.297], [9.246, 0.153, 22.009], [0.543, 1.436, 20.238], [3.993, 5.08, 23.828], [4.006, 1.313, 20.238], [2.239, 2.676, 21.817], [0.499, 5.076, 23.832], [9.241, 7.93, 21.817], [5.748, 0.154, 22.005], [5.686, 1.375, 18.062], [0.65, 9.098, 19.045], [4.054, 6.793, 20.204], [2.274, 7.947, 19.652], [7.35, 9.351, 19.487], [0.344, 6.789, 20.182], [5.748, 9.182, 23.395], [5.742, 2.68, 21.814], [9.485, 7.617, 16.08], [7.494, 5.081, 23.832], [9.081, 8.288, 19.613], [9.063, 6.941, 18.129], [0.489, 2.634, 23.773], [9.243, 3.931, 23.407], [7.505, 0.261, 17.602], [5.748, 5.401, 22.013], [3.874, 9.054, 18.949], [7.496, 6.52, 22.302], [5.742, 6.772, 18.12], [3.151, 3.0, 14.036], [2.25, 9.179, 23.395], [0.5, 6.514, 22.3], [5.564, 2.535, 19.705], [3.726, 9.021, 15.546], [2.255, 7.926, 21.81], [7.488, 2.638, 23.775], [4.003, 7.887, 23.768], [9.247, 5.404, 22.02], [2.315, 2.432, 19.704], [3.996, 1.268, 22.295], [2.076, 9.612, 14.405], [7.514, 1.835, 20.103], [2.022, 0.47, 15.884], [2.162, 6.421, 18.37], [0.504, 7.885, 23.767], [7.55, 7.607, 15.659], [2.248, 5.398, 22.01], [9.247, 9.183, 23.4], [0.093, 5.909, 16.637], [0.463, 8.885, 15.537], [0.497, 10.326, 23.826], [7.418, 5.564, 18.114], [2.497, 2.523, 15.96], [0.854, 3.743, 19.139], [2.244, 0.15, 22.006], [0.495, 1.266, 22.3], [2.245, 3.93, 23.402], [9.024, 9.332, 17.359], [5.749, 7.929, 21.81], [7.013, 7.477, 13.074], [2.103, 6.101, 14.725], [6.168, 2.958, 16.366], [7.326, 5.785, 14.352], [0.025, 9.377, 12.158], [8.918, 4.418, 18.948], [4.77, 1.288, 12.703], [3.762, 4.112, 16.489], [9.406, 6.275, 14.463], [7.556, 1.466, 16.136], [4.1, 10.468, 17.152], [3.813, 5.119, 14.408], [0.775, 3.356, 15.731], [7.433, 4.788, 16.307], [1.122, 7.064, 12.238], [4.05, 5.361, 18.271], [0.462, 5.071, 14.789], [0.371, 10.436, 17.356], [5.714, 8.432, 15.138], [6.034, 9.523, 16.853], [7.485, 6.826, 20.132]]}, "structure_after_r2SCAN": {"cell_angstrom": [10.5, 10.5, 29.0], "elements": "O O O O O O Si O O O O Si O Si O O O O O O Si Si O O O Si O O Si Si O O Si O O O Si Si O O O Si O Si O Si O O O O O Si Si Si O O Si Si O Si O Si O Si O O O Si O O O Si O O O Hf O O O Hf Hf Hf O O O Hf Hf O O O O O O O O O O O Hf O O Hf O Hf O Hf O O Hf Hf O O Hf O O Hf Hf Hf O O O O O Hf Hf Hf O O O O O O Hf O O O Hf Hf O O Hf Hf O O O O Lu Lu O O O O O O Lu Lu O O O Lu Sn Lu Sn O O", "tags": "100011010110110101000100011010111101001101001011100110001101101100100010121122221211212212122221111112212112212121122112222121111212211211122212111111111111111111111", "positions_angstrom": [[0.37, 4.552, 12.796], [0.661, 9.747, 8.144], [6.392, 0.08, 5.879], [7.056, 6.276, 7.768], [9.457, 1.337, 11.909], [6.587, 4.323, 9.547], [3.548, 4.322, 8.39], [1.262, 0.82, 13.274], [1.014, 5.761, 5.521], [1.88, 8.764, 10.269], [5.83, 9.813, 13.587], [2.032, 4.522, 5.82], [3.329, 9.554, 12.745], [6.603, 9.41, 9.966], [0.21, 8.219, 6.026], [8.749, 2.111, 9.43], [8.786, 9.761, 6.868], [3.637, 5.439, 9.529], [6.623, 9.384, 8.293], [3.448, 2.837, 9.038], [7.683, 5.137, 8.699], [4.775, 10.198, 12.423], [4.848, 4.446, 7.421], [6.923, 8.059, 5.943], [3.56, 4.6, 5.168], [10.206, 6.292, 9.484], [4.93, 6.638, 11.486], [0.083, 6.417, 7.932], [1.631, 10.114, 9.41], [8.781, 2.547, 7.893], [6.96, 7.856, 10.369], [2.821, 5.211, 12.039], [4.571, 2.345, 13.838], [4.49, 1.629, 15.347], [0.452, 0.403, 5.765], [5.652, 3.576, 14.098], [10.4, 6.648, 6.322], [6.131, 1.59, 6.446], [0.81, 5.39, 10.27], [10.055, 7.737, 10.187], [1.228, 3.154, 5.371], [1.212, 5.5, 11.845], [7.602, 1.926, 7.005], [0.953, 1.858, 6.332], [5.234, 6.579, 14.828], [5.069, 4.354, 5.814], [8.755, 5.668, 9.755], [5.29, 9.818, 10.876], [7.226, 2.574, 11.466], [2.431, 1.623, 6.941], [10.278, 2.245, 7.386], [0.37, 0.544, 11.984], [8.271, 1.475, 10.83], [3.51, 1.493, 8.133], [5.62, 2.829, 5.494], [5.017, 1.381, 7.599], [6.538, 6.949, 11.645], [6.533, 3.976, 11.129], [8.871, 6.285, 5.836], [4.09, 5.337, 11.056], [0.974, 0.681, 10.455], [7.275, 6.494, 6.177], [7.12, 5.33, 11.889], [0.668, 8.262, 11.227], [2.263, 4.556, 7.432], [8.531, 4.134, 7.761], [7.695, 10.511, 10.465], [10.399, 9.663, 6.698], [6.222, 5.468, 5.422], [3.064, 0.186, 8.943], [4.938, 4.001, 11.424], [7.186, 9.444, 6.758], [2.467, 1.767, 17.75], [3.912, 10.522, 23.667], [3.724, 3.949, 19.476], [9.342, 2.72, 19.482], [9.149, 2.876, 21.665], [7.409, 8.082, 23.621], [7.414, 10.525, 23.67], [5.66, 4.123, 23.249], [5.605, 8.235, 19.473], [7.411, 1.465, 22.144], [6.006, 4.232, 18.346], [9.306, 1.45, 17.986], [3.91, 2.829, 23.616], [0.18, 5.685, 18.445], [3.915, 6.71, 22.144], [9.162, 0.346, 21.856], [0.459, 1.596, 20.09], [3.909, 5.273, 23.675], [3.918, 1.479, 20.092], [2.155, 2.869, 21.664], [0.415, 5.269, 23.679], [9.157, 8.123, 21.664], [5.664, 0.346, 21.852], [5.596, 1.522, 17.928], [0.594, 9.261, 18.902], [3.979, 6.957, 20.053], [2.2, 8.105, 19.508], [7.266, 9.516, 19.374], [0.267, 6.963, 20.041], [5.664, 9.375, 23.242], [5.658, 2.873, 21.661], [9.413, 7.753, 15.98], [7.41, 5.274, 23.679], [9.002, 8.456, 19.457], [8.998, 7.079, 18.002], [0.405, 2.827, 23.62], [9.159, 4.124, 23.254], [7.428, 0.417, 17.507], [5.663, 5.594, 21.86], [3.797, 9.211, 18.812], [7.412, 6.713, 22.149], [5.666, 6.922, 17.969], [3.11, 3.1, 13.891], [2.165, 9.372, 23.242], [0.416, 6.707, 22.147], [5.474, 2.694, 19.56], [3.676, 9.094, 15.457], [2.171, 8.118, 21.657], [7.404, 2.831, 23.622], [3.919, 8.08, 23.615], [9.163, 5.597, 21.867], [2.229, 2.585, 19.547], [3.911, 1.46, 22.142], [2.025, 9.668, 14.312], [7.433, 1.988, 19.942], [2.0, 0.541, 15.779], [2.083, 6.579, 18.235], [0.42, 8.078, 23.614], [7.483, 7.695, 15.59], [2.163, 5.591, 21.857], [9.162, 9.376, 23.247], [0.026, 6.05, 16.522], [0.376, 9.022, 15.442], [0.413, 10.518, 23.673], [7.343, 5.713, 17.992], [2.436, 2.603, 15.802], [0.763, 3.885, 18.982], [2.16, 0.343, 21.853], [0.411, 1.459, 22.146], [2.161, 4.123, 23.25], [8.946, 9.464, 17.287], [5.664, 8.122, 21.657], [6.97, 7.556, 13.015], [2.052, 6.207, 14.651], [6.083, 3.08, 16.248], [7.283, 5.842, 14.267], [0.093, 9.418, 12.181], [8.839, 4.587, 18.842], [4.713, 1.355, 12.579], [3.709, 4.192, 16.366], [9.35, 6.392, 14.357], [7.473, 1.594, 16.02], [4.021, 10.594, 17.031], [3.757, 5.222, 14.326], [0.728, 3.473, 15.644], [7.385, 4.883, 16.211], [1.108, 7.084, 12.216], [3.97, 5.511, 18.115], [0.399, 5.184, 14.709], [0.302, 10.586, 17.219], [5.667, 8.524, 15.06], [5.974, 9.643, 16.764], [7.399, 6.995, 19.978]]}, "run_times": ["melt and quench of 2 cells with the learned potential PET-MAD, 64 runs (165 atoms): 3,863 to 7,156 s each on 4 vCPUs (AMD EPYC).", "r²SCAN relaxation, 128 runs (165 atoms): 141 to 1,082 s each on 16 vCPUs (AMD EPYC, Intel Xeon).", "HSE06 single point, 4 runs (165 atoms): 471 to 678 s each on 16 vCPUs (AMD EPYC)."]}